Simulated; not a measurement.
{"material": "amorphous Bi₅₈Ti₁₉Te₂₃ oxide", "family": "optical oxide films and glasses", "design": {"base": "Bi", "second": "Ti", "second_percent": 19, "third": "Te", "third_percent": 23, "fourth": null, "fourth_percent": 0}, "nominal_atomic_percent": {"Bi": 21.4, "O": 63.1, "Te": 8.49, "Ti": 7.01}, "method": "One cell of this glass, which learned potentials quenched from the melt and DFT then relaxed. One cell's values scatter about the glass's. Springs kept the hot anions from pairing. So fast a quench leaves more disorder than a real glass has, and the composition may really crystallise or unmix. VASP then calculated the cells in r²SCAN+rVV10 at one k-point, without spin. A cell counts as relaxed if no force is over 0.15 eV/Å. A learned potential proposes how the ions follow a strain or a field, and directions in which it slides are pinned. That can leave one cell's modulus a fifth too high. The moduli are Voigt's averages, an upper bound. Neighbours are counted within 1.32 times the cation's usual distance to its three nearest anions, and their means are over the cations. The mean bond length averages each kind of bond's median. The formation energy is from the elements' crystals and molecules, whose runs had their own cutoff and k-meshes, with no correction. The electrons' responses are plain r²SCAN's. The spectrum is of independent electrons on a finer mesh, with the empty bands raised by HSE06's shift. Tauc's line is fitted where α is 30,000 to 200,000 per cm, and no gap is given where it ends well below the cells' lowest transitions. The index is at 633 nm, from ε∞ in a finite field, with that spectrum's dispersion.", "check_against_measurements": {"summary": "Against measurements on dense films and bulk glasses of oxides and oxynitrides, this method's mean error, and its root-mean-square error in a change, were: density 1% low and 5% (45 cases); Young's modulus 18% low and 21% (29 cases); index 1% high and 3% (34 cases); dielectric constant κ 3% low and 37% (76 cases); Tauc gap 13% low and 23% (31 cases, and 1 with no value). Over amorphous materials of all sorts, they were 1% high and 2% for 50 bond lengths, and 1% high and 13% for 53 coordination numbers. No formation energy or thermal conductivity was compared.", "properties": {"density": {"bar": "met", "least_change_taken_as_resolved": "12%"}, "Young's modulus": {"bar": "missed, with an error in a change of 21% (23% among films), against a bar of 11% and 64% for predicting no change", "least_change_taken_as_resolved": "26%"}, "refractive index": {"bar": "missed, with an error in a change of 4.1% among films, against a bar of 3.5% and 19% for predicting no change", "least_change_taken_as_resolved": "7%"}, "dielectric constant κ": {"bar": "missed, with an error in a change of 37% (45% among films), against a bar of 15% and 90% for predicting no change", "least_change_taken_as_resolved": "57%"}, "Tauc gap": {"bar": "missed, with an error in a change of 23%, against a bar of 9% and 39% for predicting no change", "least_change_taken_as_resolved": "26%"}, "mean bond length": {"bar": "missed, with an error in a change of 2.7% among films, against a bar of 2% and 22% for predicting no change", "least_change_taken_as_resolved": "4%"}, "mean coordination number": {"bar": "missed, with an error in a change of 13% (15% among films), against a bar of 10% and 69% for predicting no change", "least_change_taken_as_resolved": "17%"}}}, "atoms_in_the_cell": {"Bi": 22, "O": 65, "Te": 8, "Ti": 8}, "density_g_per_cm3": 7.301, "youngs_modulus_gpa": 65.747, "mean_coordination": 5.447, "mean_bond_length_angstrom": 2.199, "formation_energy_ev_per_atom": -1.752, "bulk_modulus_gpa": 51.724, "shear_modulus_gpa": 25.52, "failures": [], "structure_from_the_learned_potential": {"cubic_cell_side_angstrom": 11.75, "positions_angstrom": {"Bi": [[4.851, 0.062, 4.412], [6.716, 0.227, 9.888], [1.829, 11.607, 7.266], [7.484, 9.218, 3.708], [10.548, 7.847, 4.911], [1.323, 3.513, 8.092], [4.831, 9.267, 6.766], [8.274, 10.661, 6.778], [3.34, 4.362, 10.86], [1.579, 5.719, 2.536], [0.17, 3.213, 4.735], [3.938, 5.641, 7.305], [11.725, 9.195, 1.708], [4.914, 2.094, 7.451], [5.321, 1.609, 1.276], [7.075, 5.285, 5.645], [1.746, 0.83, 2.115], [8.633, 3.137, 0.527], [6.705, 8.048, 9.349], [9.083, 7.243, 0.744], [8.759, 11.256, 1.081], [9.771, 5.584, 8.4]], "O": [[2.507, 4.3, 6.231], [0.594, 9.602, 7.318], [9.994, 3.26, 3.759], [8.951, 10.212, 9.15], [2.752, 11.702, 0.011], [10.829, 11.618, 1.836], [11.248, 5.025, 9.844], [10.436, 3.873, 7.122], [1.688, 10.474, 2.639], [9.777, 7.96, 2.659], [10.556, 7.878, 9.603], [1.262, 7.872, 2.931], [7.505, 9.387, 1.174], [8.346, 1.851, 2.171], [4.73, 3.501, 2.917], [2.49, 11.168, 5.082], [8.38, 5.586, 10.467], [6.725, 10.477, 5.334], [3.069, 7.098, 11.083], [3.76, 2.31, 0.019], [4.85, 7.899, 8.399], [6.506, 1.475, 4.114], [3.473, 5.961, 3.77], [4.79, 1.131, 9.5], [11.187, 10.227, 4.351], [1.072, 9.342, 11.452], [7.958, 3.066, 6.063], [2.27, 5.264, 8.824], [6.619, 3.914, 0.878], [11.489, 5.323, 3.681], [6.919, 5.725, 8.167], [5.853, 7.166, 4.822], [9.147, 6.158, 4.822], [5.664, 8.709, 11.089], [0.284, 1.199, 3.872], [2.557, 7.709, 6.54], [9.95, 9.577, 11.685], [8.776, 10.827, 3.132], [7.387, 1.779, 11.17], [2.822, 1.853, 7.994], [6.595, 9.901, 7.944], [3.762, 10.902, 7.571], [3.683, 8.993, 4.099], [8.853, 8.828, 5.731], [1.411, 4.964, 0.047], [11.261, 6.828, 0.541], [1.884, 11.618, 9.487], [3.719, 9.232, 0.8], [3.698, 2.049, 5.21], [5.704, 6.215, 10.542], [11.555, 6.855, 6.97], [7.609, 4.186, 3.759], [4.393, 5.463, 1.02], [1.941, 3.604, 3.524], [9.323, 0.959, 4.869], [5.306, 7.741, 1.971], [3.794, 0.787, 2.638], [5.626, 11.383, 0.212], [5.751, 10.482, 2.808], [5.091, 4.379, 5.629], [7.342, 1.286, 8.041], [8.611, 3.604, 8.873], [9.067, 5.275, 1.713], [4.716, 3.925, 8.51], [1.887, 2.76, 10.147]], "Te": [[9.044, 2.391, 7.467], [1.176, 7.866, 7.802], [10.611, 9.735, 9.879], [5.784, 4.916, 2.281], [2.801, 9.93, 10.99], [0.587, 6.349, 10.756], [6.788, 4.739, 9.797], [1.834, 9.523, 4.37]], "Ti": [[4.592, 7.273, 0.112], [3.571, 3.688, 4.656], [4.533, 7.432, 3.647], [8.106, 2.203, 4.063], [2.946, 1.234, 10.146], [10.513, 11.745, 3.734], [5.662, 9.792, 1.087], [9.583, 5.016, 3.442]]}}, "structure_relaxed_by_dft": {"cubic_cell_side_angstrom": 11.7, "positions_angstrom": {"Bi": [[4.764, 0.064, 4.402], [6.714, 0.146, 9.816], [1.897, 11.669, 7.165], [7.472, 9.133, 3.703], [10.535, 7.785, 4.849], [1.303, 3.534, 8.086], [4.874, 9.239, 6.688], [8.234, 10.646, 6.738], [3.318, 4.386, 10.835], [1.576, 5.673, 2.524], [0.149, 3.205, 4.733], [3.931, 5.686, 7.306], [11.661, 9.154, 1.65], [4.962, 2.119, 7.418], [5.329, 1.553, 1.272], [7.047, 5.229, 5.66], [1.696, 0.829, 2.079], [8.611, 3.128, 0.524], [6.698, 7.95, 9.296], [8.968, 7.282, 0.717], [8.677, 11.247, 1.114], [9.679, 5.6, 8.389]], "O": [[2.461, 4.281, 6.201], [0.732, 9.631, 7.249], [9.938, 3.229, 3.714], [8.893, 10.211, 9.111], [2.736, 11.648, 11.692], [10.778, 11.526, 1.833], [11.183, 5.018, 9.805], [10.362, 3.882, 7.037], [1.689, 10.398, 2.581], [9.689, 7.996, 2.641], [10.473, 7.881, 9.515], [1.231, 7.834, 2.95], [7.478, 9.302, 1.213], [8.331, 1.792, 2.171], [4.713, 3.474, 2.942], [2.397, 11.198, 4.953], [8.303, 5.609, 10.377], [6.604, 10.371, 5.366], [3.028, 6.985, 11.094], [3.798, 2.293, 11.691], [4.833, 7.796, 8.346], [6.488, 1.447, 4.137], [3.449, 5.933, 3.8], [4.818, 1.129, 9.455], [11.172, 10.151, 4.29], [1.082, 9.319, 11.337], [7.927, 3.054, 6.049], [2.269, 5.284, 8.809], [6.574, 3.84, 0.903], [11.415, 5.304, 3.678], [6.893, 5.64, 8.113], [5.782, 7.163, 4.869], [9.071, 6.137, 4.779], [5.674, 8.597, 11.061], [0.265, 1.187, 3.847], [2.579, 7.609, 6.546], [9.873, 9.529, 11.604], [8.696, 10.821, 3.194], [7.453, 1.661, 11.16], [2.86, 1.94, 8.011], [6.571, 9.834, 7.957], [3.927, 11.108, 7.258], [3.676, 9.0, 4.106], [8.829, 8.811, 5.667], [1.328, 4.939, 0.072], [11.173, 6.845, 0.539], [2.016, 11.519, 9.386], [3.7, 9.168, 0.761], [3.661, 2.007, 5.252], [5.632, 6.105, 10.482], [11.51, 6.908, 6.934], [7.558, 4.139, 3.731], [4.384, 5.416, 1.059], [1.925, 3.563, 3.496], [9.315, 0.96, 4.922], [5.274, 7.709, 1.989], [3.744, 0.817, 2.615], [5.592, 11.288, 0.175], [5.737, 10.472, 2.775], [5.067, 4.306, 5.657], [7.343, 1.239, 7.976], [8.601, 3.566, 8.847], [8.963, 5.277, 1.701], [4.761, 3.964, 8.606], [1.859, 2.738, 10.138]], "Te": [[9.052, 2.392, 7.427], [1.193, 7.878, 7.775], [10.547, 9.72, 9.825], [5.779, 4.86, 2.306], [2.809, 9.908, 10.89], [0.56, 6.335, 10.73], [6.719, 4.66, 9.744], [1.803, 9.508, 4.326]], "Ti": [[4.566, 7.214, 0.14], [3.532, 3.653, 4.681], [4.487, 7.409, 3.661], [8.08, 2.175, 4.073], [2.992, 1.265, 10.098], [10.46, 11.682, 3.732], [5.617, 9.725, 1.107], [9.508, 4.989, 3.412]]}}, "run_times": ["melt and quench on the learned potential PET-MAD-S 1.6 (with VASP's single points, to correct its pressure), 6 runs (100 to 103 atoms): 4,706 to 9,519 s each on 4 vCPUs (Intel Xeon).", "r²SCAN+rVV10 relaxation in VASP, 6 runs (100 to 103 atoms): 691 to 4,310 s each on 16 vCPUs (AMD EPYC, Intel Xeon).", "r²SCAN response to a field in VASP, with no result, 2 runs: 4,084 to 8,685 s each on 16 vCPUs (AMD EPYC).", "r²SCAN+rVV10 elastic constants in VASP, 6 runs (100 to 103 atoms): 1,438 to 1,791 s each on 16 vCPUs (AMD EPYC, Intel Xeon).", "HSE06 levels in VASP, 4 runs (100 to 103 atoms): 359 to 458 s each on 16 vCPUs (AMD EPYC, Intel Xeon).", "r²SCAN optical spectrum in VASP, 4 runs (100 to 103 atoms): 449 to 1,057 s each on 16 vCPUs (AMD EPYC, Intel Xeon).", "r²SCAN response to a field in VASP, 2 runs (100 to 103 atoms): 699 to 3,877 s each on 16 vCPUs (AMD EPYC, Intel Xeon).", "r²SCAN response to a field in VASP (again, by damped steps, as the Born charges had missed their sum rule) (100 atoms): 4,038 s on 16 vCPUs (AMD EPYC).", "r²SCAN+rVV10 force constants in VASP (100 atoms): 1,098 s on 16 vCPUs (Intel Xeon).", "r²SCAN response to a field in VASP (again, by damped steps, as the Born charges had missed their sum rule), with no result: 2,498 s on 16 vCPUs (AMD EPYC)."]}